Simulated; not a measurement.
{"series": "the reactions of one O vacancy (at O140, a vacancy of O) in a stack of Al₂O₃ on As-terminated In₀.₅Ga₀.₅As(001), by the reagent", "what_changes": "the reagent", "about": "These values are gathered from the members' own records, and the series may have further members that aren't given here. A pair of members is compared in the methods that have both. The methods disagree on it if two put it in opposite orders, each by more than any stated margin, and it's otherwise too close to tell if one is within that margin. Signs are counted likewise. A percentage is null where the mean size is within the margin. Agreement between methods doesn't show that they're right.", "quantities": [{"quantity": "the barrier from the start, in eV", "methods_and_checks": [{"for": ["H that leaves"], "about": "Plane-wave PAW DFT, with waves that fade out about a cutoff of 510 eV and end at 561, the one k-point (¼, ¼, ¼) and 0.01 eV of Gaussian smearing. A learned potential proposed each route, and r²SCAN and HSE06 each relaxed its ends and its elastic band, unless a member's note says otherwise. The other hybrids are single points on HSE06's path, and the other functionals on r²SCAN's. Each member has its own lowest route, so the partner atoms can differ, as well as what the series changes. A route has a start and an end. Each is this route's own local minimum, with the reactants or the products side by side, and their lowest form can lie well under it. Against 10 measured activation energies of H₂'s reaction with dangling bonds and of the H's loss, with zero-point terms, HSE06 was 0.35 eV off on average (16% of their size). That missed our marks, but beat predicting no change between like cases. The others' mean misses were: HISS 0.36 eV (17%), r²SCAN 0.39 eV (18%). At the Si and Ge of a channel, its barriers counted from H₂ in the gas were on average 0.33 eV too low (21%), and its energies to free an H atom 0.48 eV too high (18%). Some of the measured barriers count from H₂ dissolved in the oxide, which could move that first error by 0.1 eV (6%) either way. Those are all in Si, SiGe, SiC or SiO₂, and no other material's, passivant's or step's energy was checked. On Al₂O₃ on As-terminated In₀.₅Ga₀.₅As(001): Its faces' As was allowed to bond to the film's metal but not to O, which sets a large dipole. Seven As atoms there are threefold. In HSE06 the film's bands, and probably its defects' levels with them, lie 1.7 eV lower against the channel than on a cation-terminated (001) face, and the barrier for electrons is 1.1 eV in place of 2.8. Measured barriers are nearer the latter."}, {"for": ["H₂"], "about": "Plane-wave PAW DFT, with waves that fade out about a cutoff of 510 eV and end at 561, the one k-point (¼, ¼, ¼) and 0.01 eV of Gaussian smearing. A learned potential proposed each route, and r²SCAN and HSE06 each relaxed its ends and its elastic band, unless a member's note says otherwise. The other hybrids are single points on HSE06's path, and the other functionals on r²SCAN's. Each member has its own lowest route, so the partner atoms can differ, as well as what the series changes. A route has a start and an end. Each is this route's own local minimum, with the reactants or the products side by side, and their lowest form can lie well under it. A site alone was relaxed once from the clean stack's structure, with no search for lower forms. Against 10 measured activation energies of H₂'s reaction with dangling bonds and of the H's loss, with zero-point terms, HSE06 was 0.35 eV off on average (16% of their size). That missed our marks, but beat predicting no change between like cases. The others' mean misses were: HISS 0.36 eV (17%), r²SCAN 0.39 eV (18%). At the Si and Ge of a channel, its barriers counted from H₂ in the gas were on average 0.33 eV too low (21%), and its energies to free an H atom 0.48 eV too high (18%). Some of the measured barriers count from H₂ dissolved in the oxide, which could move that first error by 0.1 eV (6%) either way. Those are all in Si, SiGe, SiC or SiO₂, and no other material's, passivant's or step's energy was checked. On Al₂O₃ on As-terminated In₀.₅Ga₀.₅As(001): Its faces' As was allowed to bond to the film's metal but not to O, which sets a large dipole. Seven As atoms there are threefold. In HSE06 the film's bands, and probably its defects' levels with them, lie 1.7 eV lower against the channel than on a cation-terminated (001) face, and the barrier for electrons is 1.1 eV in place of 2.8. Measured barriers are nearer the latter."}], "members": [{"member": "H that leaves", "note": "The step is H in the O vacancy → the vacancy + H on a nearby anion, in a cell of charge +1. In r²SCAN another route's end, with the products placed otherwise, lies 0.08 eV under this one's, so the barrier from there is that much higher.", "HSE06": 3.16, "HISS": 3.48, "r²SCAN": 3.21}, {"member": "H₂", "note": "The step is the O vacancy + H₂ → 2 H on its cations.", "HSE06": 0.39, "HISS": 0.43, "r²SCAN": 0.41, "r²SCAN+rVV10": 0.42, "RPBE": 0.44}], "agreement": {"margin": 0.05, "all methods": {"on_each_member's_sign": {"agree": 2, "disagree": 0}, "on_each_pair's_order": {"agree": 1, "disagree": 0}}, "HISS against HSE06": {"on_each_member's_sign": {"agree": 2, "disagree": 0}, "on_each_pair's_order": {"agree": 1, "disagree": 0}, "mean_difference": 0.18, "mean_absolute_difference_as_percent_of_the_mean_size": 10.1, "mean_absolute_difference_in_changes_between_members_as_percent_of_their_mean_size": 10.1}, "r²SCAN against HSE06": {"on_each_member's_sign": {"agree": 2, "disagree": 0}, "on_each_pair's_order": {"agree": 1, "disagree": 0}, "mean_difference": 0.035, "mean_absolute_difference_as_percent_of_the_mean_size": 2.0, "mean_absolute_difference_in_changes_between_members_as_percent_of_their_mean_size": 1.1}}}, {"quantity": "the reverse barrier, in eV", "methods_and_checks": [{"for": ["H that leaves"], "about": "Plane-wave PAW DFT, with waves that fade out about a cutoff of 510 eV and end at 561, the one k-point (¼, ¼, ¼) and 0.01 eV of Gaussian smearing. A learned potential proposed each route, and r²SCAN and HSE06 each relaxed its ends and its elastic band, unless a member's note says otherwise. The other hybrids are single points on HSE06's path, and the other functionals on r²SCAN's. Each member has its own lowest route, so the partner atoms can differ, as well as what the series changes. A route has a start and an end. Each is this route's own local minimum, with the reactants or the products side by side, and their lowest form can lie well under it. Against 10 measured activation energies of H₂'s reaction with dangling bonds and of the H's loss, with zero-point terms, HSE06 was 0.35 eV off on average (16% of their size). That missed our marks, but beat predicting no change between like cases. The others' mean misses were: HISS 0.36 eV (17%), r²SCAN 0.39 eV (18%). At the Si and Ge of a channel, its barriers counted from H₂ in the gas were on average 0.33 eV too low (21%), and its energies to free an H atom 0.48 eV too high (18%). Some of the measured barriers count from H₂ dissolved in the oxide, which could move that first error by 0.1 eV (6%) either way. Those are all in Si, SiGe, SiC or SiO₂, and no other material's, passivant's or step's energy was checked. On Al₂O₃ on As-terminated In₀.₅Ga₀.₅As(001): Its faces' As was allowed to bond to the film's metal but not to O, which sets a large dipole. Seven As atoms there are threefold. In HSE06 the film's bands, and probably its defects' levels with them, lie 1.7 eV lower against the channel than on a cation-terminated (001) face, and the barrier for electrons is 1.1 eV in place of 2.8. Measured barriers are nearer the latter."}, {"for": ["H₂"], "about": "Plane-wave PAW DFT, with waves that fade out about a cutoff of 510 eV and end at 561, the one k-point (¼, ¼, ¼) and 0.01 eV of Gaussian smearing. A learned potential proposed each route, and r²SCAN and HSE06 each relaxed its ends and its elastic band, unless a member's note says otherwise. The other hybrids are single points on HSE06's path, and the other functionals on r²SCAN's. Each member has its own lowest route, so the partner atoms can differ, as well as what the series changes. A route has a start and an end. Each is this route's own local minimum, with the reactants or the products side by side, and their lowest form can lie well under it. A site alone was relaxed once from the clean stack's structure, with no search for lower forms. Against 10 measured activation energies of H₂'s reaction with dangling bonds and of the H's loss, with zero-point terms, HSE06 was 0.35 eV off on average (16% of their size). That missed our marks, but beat predicting no change between like cases. The others' mean misses were: HISS 0.36 eV (17%), r²SCAN 0.39 eV (18%). At the Si and Ge of a channel, its barriers counted from H₂ in the gas were on average 0.33 eV too low (21%), and its energies to free an H atom 0.48 eV too high (18%). Some of the measured barriers count from H₂ dissolved in the oxide, which could move that first error by 0.1 eV (6%) either way. Those are all in Si, SiGe, SiC or SiO₂, and no other material's, passivant's or step's energy was checked. On Al₂O₃ on As-terminated In₀.₅Ga₀.₅As(001): Its faces' As was allowed to bond to the film's metal but not to O, which sets a large dipole. Seven As atoms there are threefold. In HSE06 the film's bands, and probably its defects' levels with them, lie 1.7 eV lower against the channel than on a cation-terminated (001) face, and the barrier for electrons is 1.1 eV in place of 2.8. Measured barriers are nearer the latter."}], "members": [{"member": "H that leaves", "note": "The step is H in the O vacancy → the vacancy + H on a nearby anion, in a cell of charge +1. In r²SCAN another route's end, with the products placed otherwise, lies 0.08 eV under this one's, so the barrier from there is that much higher.", "HSE06": 0.21, "HISS": 0.26, "r²SCAN": 0.14}, {"member": "H₂", "note": "The step is the O vacancy + H₂ → 2 H on its cations.", "HSE06": 1.83, "HISS": 2.06, "r²SCAN": 1.86, "r²SCAN+rVV10": 1.84, "RPBE": 1.52}], "agreement": {"margin": 0.05, "all methods": {"on_each_member's_sign": {"agree": 2, "disagree": 0}, "on_each_pair's_order": {"agree": 1, "disagree": 0}}, "HISS against HSE06": {"on_each_member's_sign": {"agree": 2, "disagree": 0}, "on_each_pair's_order": {"agree": 1, "disagree": 0}, "mean_difference": 0.14, "mean_absolute_difference_as_percent_of_the_mean_size": 13.7, "mean_absolute_difference_in_changes_between_members_as_percent_of_their_mean_size": 11.1}, "r²SCAN against HSE06": {"on_each_member's_sign": {"agree": 2, "disagree": 0}, "on_each_pair's_order": {"agree": 1, "disagree": 0}, "mean_difference": -0.02, "mean_absolute_difference_as_percent_of_the_mean_size": 4.9, "mean_absolute_difference_in_changes_between_members_as_percent_of_their_mean_size": 6.2}}}, {"quantity": "the reaction energy, in eV", "methods_and_checks": [{"for": ["H that leaves"], "about": "Plane-wave PAW DFT, with waves that fade out about a cutoff of 510 eV and end at 561, the one k-point (¼, ¼, ¼) and 0.01 eV of Gaussian smearing. A learned potential proposed each route, and r²SCAN and HSE06 each relaxed its ends and its elastic band, unless a member's note says otherwise. The other hybrids are single points on HSE06's path, and the other functionals on r²SCAN's. Each member has its own lowest route, so the partner atoms can differ, as well as what the series changes. A route has a start and an end. Each is this route's own local minimum, with the reactants or the products side by side, and their lowest form can lie well under it. Against 10 measured activation energies of H₂'s reaction with dangling bonds and of the H's loss, with zero-point terms, HSE06 was 0.35 eV off on average (16% of their size). That missed our marks, but beat predicting no change between like cases. The others' mean misses were: HISS 0.36 eV (17%), r²SCAN 0.39 eV (18%). At the Si and Ge of a channel, its barriers counted from H₂ in the gas were on average 0.33 eV too low (21%), and its energies to free an H atom 0.48 eV too high (18%). Some of the measured barriers count from H₂ dissolved in the oxide, which could move that first error by 0.1 eV (6%) either way. Those are all in Si, SiGe, SiC or SiO₂, and no other material's, passivant's or step's energy was checked. On Al₂O₃ on As-terminated In₀.₅Ga₀.₅As(001): Its faces' As was allowed to bond to the film's metal but not to O, which sets a large dipole. Seven As atoms there are threefold. In HSE06 the film's bands, and probably its defects' levels with them, lie 1.7 eV lower against the channel than on a cation-terminated (001) face, and the barrier for electrons is 1.1 eV in place of 2.8. Measured barriers are nearer the latter."}, {"for": ["H₂"], "about": "Plane-wave PAW DFT, with waves that fade out about a cutoff of 510 eV and end at 561, the one k-point (¼, ¼, ¼) and 0.01 eV of Gaussian smearing. A learned potential proposed each route, and r²SCAN and HSE06 each relaxed its ends and its elastic band, unless a member's note says otherwise. The other hybrids are single points on HSE06's path, and the other functionals on r²SCAN's. Each member has its own lowest route, so the partner atoms can differ, as well as what the series changes. A route has a start and an end. Each is this route's own local minimum, with the reactants or the products side by side, and their lowest form can lie well under it. A site alone was relaxed once from the clean stack's structure, with no search for lower forms. Against 10 measured activation energies of H₂'s reaction with dangling bonds and of the H's loss, with zero-point terms, HSE06 was 0.35 eV off on average (16% of their size). That missed our marks, but beat predicting no change between like cases. The others' mean misses were: HISS 0.36 eV (17%), r²SCAN 0.39 eV (18%). At the Si and Ge of a channel, its barriers counted from H₂ in the gas were on average 0.33 eV too low (21%), and its energies to free an H atom 0.48 eV too high (18%). Some of the measured barriers count from H₂ dissolved in the oxide, which could move that first error by 0.1 eV (6%) either way. Those are all in Si, SiGe, SiC or SiO₂, and no other material's, passivant's or step's energy was checked. On Al₂O₃ on As-terminated In₀.₅Ga₀.₅As(001): Its faces' As was allowed to bond to the film's metal but not to O, which sets a large dipole. Seven As atoms there are threefold. In HSE06 the film's bands, and probably its defects' levels with them, lie 1.7 eV lower against the channel than on a cation-terminated (001) face, and the barrier for electrons is 1.1 eV in place of 2.8. Measured barriers are nearer the latter."}], "members": [{"member": "H that leaves", "note": "The step is H in the O vacancy → the vacancy + H on a nearby anion, in a cell of charge +1. In r²SCAN another route's end, with the products placed otherwise, lies 0.08 eV under this one's, so the barrier from there is that much higher.", "HSE06": 2.94, "HISS": 3.22, "r²SCAN": 3.07}, {"member": "H₂", "note": "The step is the O vacancy + H₂ → 2 H on its cations.", "HSE06": -1.44, "HISS": -1.63, "r²SCAN": -1.45, "r²SCAN+rVV10": -1.42, "RPBE": -1.09}], "agreement": {"margin": 0.05, "all methods": {"on_each_member's_sign": {"agree": 2, "disagree": 0}, "on_each_pair's_order": {"agree": 1, "disagree": 0}}, "HISS against HSE06": {"on_each_member's_sign": {"agree": 2, "disagree": 0}, "on_each_pair's_order": {"agree": 1, "disagree": 0}, "mean_difference": 0.045, "mean_absolute_difference_as_percent_of_the_mean_size": 10.7, "mean_absolute_difference_in_changes_between_members_as_percent_of_their_mean_size": 10.7}, "r²SCAN against HSE06": {"on_each_member's_sign": {"agree": 2, "disagree": 0}, "on_each_pair's_order": {"agree": 1, "disagree": 0}, "mean_difference": 0.06, "mean_absolute_difference_as_percent_of_the_mean_size": 3.2, "mean_absolute_difference_in_changes_between_members_as_percent_of_their_mean_size": 3.2}}}]}